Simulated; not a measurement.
{"formula": "Fe2Ti3V(PO4)6", "space_group": "P1", "property": "effective masses", "method": {"name": "r²SCAN+U without spin–orbit coupling or phonons, as the bare bands' conductivity masses, averaged over each edge's carriers at 300 K", "program": "The DFT code and BoltzTraP2 26.3.1"}, "notes": ["A carrier's mass is the harmonic mean over directions.", "The distance to the next band is the least at one k-point, among the states within 0.1 eV of the edge.", "A density-of-states mass is that of one band with both spins which would hold as many carriers.", "The moments are held in their order, which a real crystal may have lost at 300 K. Another order, even of nearly the same energy, can halve or double a heavy mass.", "Values are capped at 50 mₑ. A heavier mass is only rough, and the interpolation's noise can make it far too light.", "These masses can depend strongly on the U, and with the same U two codes differed by a quarter in one of our tests. Real carriers in such a crystal may hop as small polarons, which are left out.", "Coordinates of k are in the reciprocal axes of the conventional cell.", "The remaining notes are on the crystal's structure and ground state.", "In our tests on oxides, the gap in r²SCAN with a U missed measured ones by 0.5 eV on average, and was about as often too wide as too narrow.", "r²SCAN+U can choose the wrong magnetic order, or give one to a crystal that really has none.", "With a U, an order of the d orbitals can distort a crystal far more than it really does."], "caution": "Some of these results are doubtful; see the notes after them.", "values": {"electron_mass_mₑ": 46, "electron_masses_by_direction_mₑ": {"at 5° from [111]": 29, "at 16° from [01−1]": 47, "at 15° from [10−1]": "over 50"}, "electron_density_of_states_mass_mₑ": 12, "effective_density_of_conduction_states_at_300_K_per_cm3": 1.1e+21, "conduction_bottom_at": "zone-boundary point k = (0.5, 0.5, 0.5)", "distance_to_the_next_conduction_band_of_its_spin_eV": 0.01, "distance_to_the_conduction_bottom_of_the_other_spin_eV": 0.15, "hole_mass_mₑ": "over 50", "hole_masses_by_direction_mₑ": {"at 9° from b": "over 50", "at 23° from [01−1]": "over 50", "at 8° from the normal to the bc plane": "over 50"}, "hole_density_of_states_mass_mₑ": 13, "effective_density_of_valence_states_at_300_K_per_cm3": 1.2e+21, "valence_top_at": "zone-boundary point k = (0.5, 0.5, 0.5)", "distance_to_the_next_valence_band_of_its_spin_eV": 0.85, "distance_to_the_valence_top_of_the_other_spin_eV": 2.51}, "structure": {"cell": {"a": 8.43, "b": 8.528, "c": 8.538, "alpha": 60.52, "beta": 60.88, "gamma": 60.9}, "sites": [["Fe", "1a", 0, 0, 0], ["Fe", "1a", 0.4985, 0.4993, 0.4973], ["Ti", "1a", 0.1442, 0.1462, 0.1465], ["Ti", "1a", 0.3581, 0.3591, 0.3567], ["Ti", "1a", 0.855, 0.8543, 0.8535], ["V", "1a", 0.6404, 0.6393, 0.6402], ["P", "1a", 0.0402, 0.4567, 0.7516], ["P", "1a", 0.2509, 0.9562, 0.5461], ["P", "1a", 0.4523, 0.7536, 0.037], ["P", "1a", 0.5479, 0.2503, 0.9571], ["P", "1a", 0.7513, 0.0385, 0.4547], ["P", "1a", 0.9531, 0.5451, 0.2501], ["O", "1a", 0.0078, 0.3838, 0.1806], ["O", "1a", 0.0595, 0.2628, 0.9148], ["O", "1a", 0.088, 0.9339, 0.7407], ["O", "1a", 0.108, 0.5116, 0.3146], ["O", "1a", 0.1809, 0.0089, 0.3843], ["O", "1a", 0.2363, 0.4496, 0.593], ["O", "1a", 0.2549, 0.9155, 0.0603], ["O", "1a", 0.3128, 0.112, 0.5121], ["O", "1a", 0.3859, 0.1795, 0.0088], ["O", "1a", 0.4092, 0.762, 0.5538], ["O", "1a", 0.4464, 0.594, 0.2306], ["O", "1a", 0.4869, 0.6955, 0.8805], ["O", "1a", 0.5138, 0.3115, 0.112], ["O", "1a", 0.554, 0.4096, 0.7632], ["O", "1a", 0.5927, 0.2323, 0.4464], ["O", "1a", 0.6128, 0.8257, 0.9875], ["O", "1a", 0.6926, 0.8806, 0.4883], ["O", "1a", 0.7447, 0.0881, 0.9361], ["O", "1a", 0.7569, 0.5508, 0.4071], ["O", "1a", 0.8224, 0.9881, 0.6149], ["O", "1a", 0.8843, 0.4921, 0.6873], ["O", "1a", 0.9136, 0.0628, 0.2596], ["O", "1a", 0.9348, 0.7389, 0.0863], ["O", "1a", 0.9892, 0.6165, 0.8212]], "relaxed_in": "r²SCAN+U (U = 2.5 eV on Fe, 1.4 eV on Ti and 1 eV on V)", "starting_structure": "a calculated one from the Materials Project"}, "ground_state": {"method": "r²SCAN+U", "program": "dft", "energy_above_hull_meV_per_atom": 6, "magnetic_order": "ferrimagnetic", "kind_of_order_is_decided_in_this_method": false}, "notes_on_the_results": {"notes": ["Electrons, whose edge lies at the zone-boundary point k = (0.5, 0.5, 0.5): 28.9 mₑ at 5° from [111], 47.0 at 16° from [01−1] and 100 at 15° from [10−1], with a harmonic mean of 45.5. Their density-of-states mass, that of one band with both spins which would hold as many carriers as all their valleys do, is 12.4 mₑ. At the edge's own wavevector, the next band of its spin lies 0.12 eV higher. Among the states within 0.1 eV of the edge, that vertical distance falls to about 0.01 eV. The other spin's edge lies about 0.15 eV higher.", "Holes, whose edge lies at the zone-boundary point k = (0.5, 0.5, 0.5): 52 mₑ at 9° from b, 290 at 23° from [01−1] and 400 at 8° from the normal to the bc plane, with a harmonic mean of 120. Their density-of-states mass, that of one band with both spins which would hold as many carriers as all their valleys do, is 13.0 mₑ. At the edge's own wavevector, the next band of its spin lies 0.88 eV lower. Among the states within 0.1 eV of the edge, that vertical distance falls to about 0.85 eV. The other spin's edge lies about 2.51 eV lower.", "The gap of these bands, 0.76 eV, is well under HSE06's, 1.58, but HSE06 can overstate the gaps of such compounds, so either may be the nearer.", "The remaining notes are on the crystal's structure and ground state.", "The crystal's relaxation began in space group R3 with 36 atoms in the primitive cell, and didn't keep that symmetry.", "The magnetic order is undecided, since the lowest states are too close to rank with confidence."], "on_the_method": {"known_error": "We have no test on magnets or on bands as narrow as its electrons' and holes', whose masses depend strongly on the functional and the U, and whose real carriers often hop as small polarons."}}, "run_times": {"this_property": ["r²SCAN+U single point with band energies, 4 runs (36 atoms, 144 k-points, spin-polarised): from 2.5 min (bands at 63 k-points) to 6.3 min (bands at 320 k-points) on 16 vCPUs (AMD EPYC), summing to 18 min.", "BoltzTraP2, band interpolation and Boltzmann transport (36 atoms, 14 bands, 202 irreducible k-points): 5 s on 4 vCPUs (AMD EPYC).", "Together these used 4.9 vCPU-hours."]}}